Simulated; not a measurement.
{"formula": "SrAl2O4", "space_group": "P2_1", "property": "the band gap in LAK, TASK, mTASK or HLE17, semilocal stand-ins for a hybrid", "method": {"name": "a meta-GGA made for gaps, starting from the crystal as relaxed in r²SCAN", "program": "VASP 6.6.1", "settings": {"functional": "TASK"}, "run_in": "TASK", "in_general": "Each meta-GGA is self-consistent on the ground state's structure and magnetic order, without spin–orbit coupling. Against measured gaps, our mean signed errors for s–p semiconductors and for insulators over 4.5 eV were: TASK +0.1 and −0.5 eV, mTASK +0.4 and +0.5, LAK −0.2 and −2.4, HLE17 −0.3 and −1.7, and r²SCAN −0.6 and −2.5. All were low for oxides with empty d shells, and TASK averaged −0.7 in oxides and fluorides. VASP gives the levels, and our own scripts find the band edges. Any check in GPAW calls Libxc through a wrapper of our own for LAK and HLE17, and makes some of its PAW files afresh."}, "values": {"band_gap_in_TASK_in_eV": 6.88, "excess_of_the_least_direct_gap_over_the_band_gap_in_TASK_in_eV": 0.09}, "structure": {"cell": {"a": 5.164, "b": 8.808, "c": 8.445, "beta": 93.5}, "sites": [["Sr", "2a", 0.199, 0, 0.0303], ["Sr", "2a", 0.2516, 0.9929, 0.4898], ["Al", "2a", 0.2, 0.323, 0.32], ["Al", "2a", 0.2222, 0.3247, 0.7082], ["Al", "2a", 0.2713, 0.6547, 0.2], ["Al", "2a", 0.2883, 0.662, 0.8099], ["O", "2a", 0.0623, 0.1985, 0.8287], ["O", "2a", 0.0979, 0.8276, 0.7941], ["O", "2a", 0.1016, 0.5093, 0.7322], ["O", "2a", 0.1181, 0.275, 0.5131], ["O", "2a", 0.3439, 0.5027, 0.3282], ["O", "2a", 0.3541, 0.6064, 0.0082], ["O", "2a", 0.4083, 0.1769, 0.2687], ["O", "2a", 0.4369, 0.8218, 0.2639]], "relaxed_in": "r²SCAN", "starting_structure": "a measured one from the Crystallography Open Database"}, "notes_on_the_results": {"notes": ["Band gap in TASK, by VASP, on the structure that r²SCAN gave: 6.88 eV, indirect, from the zone-boundary point k = (0.5, 0, 0) to Γ. The least direct gap is 6.97 eV, at Γ. Here k is in the reciprocal axes of the conventional cell.", "Band gap in r²SCAN itself, by our DFT code in the ground state: 4.92 eV, indirect, from the zone-boundary point k = (0.5, 0, 0) to Γ."]}, "run_times": {"this_calculation": ["VASP, TASK ground state and band-edge search (28 atoms, 24 k-points): 12 min on 16 vCPUs (Intel Xeon)."]}}